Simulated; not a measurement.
{"formula": "V5FeRu4", "space_group": "P4/mmm", "property": "Bader charges", "method": {"name": "r²SCAN, with Bader's analysis of the density", "program": "our DFT code", "known_error": "In our tests on over 100 crystals, our DFT code's and VASP's mean charges of an element differed by 0.01 e in the median, and by about 0.3 e at most, in perchlorates, where our DFT code's match a calculation with all the electrons."}, "notes": ["Sites are numbered by element in the order of the structure's list, and are given only where an element's atoms differ by 0.05 e or more.", "A Bader charge is not an oxidation state: in a salt it's usually smaller, and in an alloy it also counts how the atoms share the space.", "Our own script averages the atoms' charges, and gives any maximum of the density on a bond between two like atoms of a non-metal or metalloid to those atoms.", "Electrons between the atoms, as in an electride, count as an atom's unless the density has a maximum there.", "The remaining notes are on the crystal's structure and ground state.", "r²SCAN puts the magnetic metals Cr, Fe and Co too low in energy beside many of their compounds, so one that has been made can seem unstable, most of all where that element is among its competing phases.", "r²SCAN can give a metal moments that are too large, or that the real one lacks, and can choose the wrong order."], "values": {"mean_charges_e": {"V": 1.04, "Fe": -0.64, "Ru": -1.14}, "charges_of_unlike_sites_e": {"V1": 1.12, "V2": 1.11, "V3": 0.94}, "mean_basin_volumes_Å3": {"V": 9.6, "Fe": 13.7, "Ru": 17.6}}, "structure": {"cell": {"a": 2.98, "c": 14.867}, "sites": [["V", "1a", 0, 0, 0], ["V", "2g", 0, 0, 0.2028], ["V", "2g", 0, 0, 0.4056], ["Fe", "1d", 0.5, 0.5, 0.5], ["Ru", "2h", 0.5, 0.5, 0.1011], ["Ru", "2h", 0.5, 0.5, 0.305]], "relaxed_in": "r²SCAN", "starting_structure": "a calculated one from the Alexandria database"}, "ground_state": {"method": "r²SCAN", "program": "our DFT code", "energy_above_hull_meV_per_atom": 55, "magnetic_order": "ferrimagnetic"}, "run_times": {"this_property": ["Our DFT code, r²SCAN single point with Bader charges (10 atoms, 676 k-points, spin-polarised): 93 s on 4 vCPUs (AMD EPYC)."]}}